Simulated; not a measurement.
{"formula": "C8H8Br2Pt", "space_group": "P2_1/c", "property": "electric field gradients and quadrupole couplings", "method": {"name": "r²SCAN+rVV10", "program": "dft", "known_error": "In our tests on 74 crystals, 83 quadrupole couplings of various elements lay typically 10% from the measured ones, and within 25% four times in five, though small ones can be far off."}, "notes": ["The gradients are for atoms at rest. Vzz is the tensor's principal value of largest size. A coupling is the size of eQVzz/h, for the isotope's tabulated quadrupole moment Q (Stone, IAEA, INDC(NDS)-0833, 2021). A site's number counts its element's sites in the structure's order.", "Spin–orbit coupling is left out, which can move the gradients at and beside Pt. In our tests it moved some heavy elements' by next to nothing, and Bi's in Bi₂Se₃ by over half.", "Our tests had no ²H. Where water or a CH₃, NH₃ or NH₄ group turns, a measured coupling is an average, and can be far smaller.", "The remaining notes are on the crystal's structure and ground state.", "In a crystal of molecules, the gap in r²SCAN+rVV10 was typically 35 to 45% narrower than by G₀W₀ in our tests."], "structure": {"cell": {"a": 8, "b": 9.851, "c": 12.789, "beta": 118.25}, "sites": [["Pt", "4e", 0.0621, 0.1915, 0.1598], ["C", "4e", 0.0663, 0.4997, 0.3362], ["C", "4e", 0.0919, 0.5925, 0.2607], ["C", "4e", 0.1812, 0.6993, 0.5144], ["C", "4e", 0.2066, 0.7064, 0.9396], ["C", "4e", 0.2189, 0.0299, 0.9574], ["C", "4e", 0.2714, 0.6675, 0.2985], ["C", "4e", 0.2732, 0.5646, 0.5416], ["C", "4e", 0.3239, 0.737, 0.8818], ["H", "4e", -0.0036, 0.585, 0.1658], ["H", "4e", 0.0479, 0.5742, 0.7053], ["H", "4e", 0.1344, 0.7396, 0.5753], ["H", "4e", 0.1791, 0.6001, 0.949], ["H", "4e", 0.2824, 0.1304, 0.9742], ["H", "4e", 0.3563, 0.6438, 0.255], ["H", "4e", 0.3839, 0.5467, 0.632], ["H", "4e", 0.4522, 0.678, 0.9084], ["Br", "4e", 0.2248, 0.3688, 0.1073], ["Br", "4e", 0.3635, 0.1254, 0.3295]], "relaxed_in": "r²SCAN+rVV10", "starting_structure": "a measured one from the Crystallography Open Database"}, "values": {"sites": {"Pt": {"Vzz_1e21_V_per_m2": null}, "C1": {"Vzz_1e21_V_per_m2": 3.74, "asymmetry": 0.11}, "C2": {"Vzz_1e21_V_per_m2": 3.93, "asymmetry": 0.16}, "C3": {"Vzz_1e21_V_per_m2": 3.65, "asymmetry": 0.11}, "C4": {"Vzz_1e21_V_per_m2": 3.9, "asymmetry": 0.15}, "C5": {"Vzz_1e21_V_per_m2": 2.53, "asymmetry": 0.76}, "C6": {"Vzz_1e21_V_per_m2": 2.48, "asymmetry": 0.78}, "C7": {"Vzz_1e21_V_per_m2": 2.53, "asymmetry": 0.76}, "C8": {"Vzz_1e21_V_per_m2": 2.83, "asymmetry": 0.7}, "H1": {"Vzz_1e21_V_per_m2": 2.72, "asymmetry": 0.06, "isotope": "2H", "quadrupole_coupling_size_MHz": 0.188, "highest_NQR_line_MHz": 0.144}, "H2": {"Vzz_1e21_V_per_m2": 2.74, "asymmetry": 0.06, "isotope": "2H", "quadrupole_coupling_size_MHz": 0.189, "highest_NQR_line_MHz": 0.145}, "H3": {"Vzz_1e21_V_per_m2": 2.8, "asymmetry": 0.05, "isotope": "2H", "quadrupole_coupling_size_MHz": 0.194, "highest_NQR_line_MHz": 0.148}, "H4": {"Vzz_1e21_V_per_m2": 2.74, "asymmetry": 0.04, "isotope": "2H", "quadrupole_coupling_size_MHz": 0.189, "highest_NQR_line_MHz": 0.144}, "H5": {"Vzz_1e21_V_per_m2": 2.8, "asymmetry": 0.06, "isotope": "2H", "quadrupole_coupling_size_MHz": 0.193, "highest_NQR_line_MHz": 0.148}, "H6": {"Vzz_1e21_V_per_m2": 2.76, "asymmetry": 0.05, "isotope": "2H", "quadrupole_coupling_size_MHz": 0.191, "highest_NQR_line_MHz": 0.145}, "H7": {"Vzz_1e21_V_per_m2": 2.8, "asymmetry": 0.06, "isotope": "2H", "quadrupole_coupling_size_MHz": 0.193, "highest_NQR_line_MHz": 0.148}, "H8": {"Vzz_1e21_V_per_m2": 2.81, "asymmetry": 0.06, "isotope": "2H", "quadrupole_coupling_size_MHz": 0.194, "highest_NQR_line_MHz": 0.148}, "Br1": {"Vzz_1e21_V_per_m2": 44.1, "asymmetry": 0.23, "Vzz_axis": "towards a neighbouring Pt", "isotope": "79Br", "quadrupole_coupling_size_MHz": 329, "highest_NQR_line_MHz": 166}, "Br2": {"Vzz_1e21_V_per_m2": 43.7, "asymmetry": 0.23, "Vzz_axis": "towards a neighbouring Pt", "isotope": "79Br", "quadrupole_coupling_size_MHz": 327, "highest_NQR_line_MHz": 165}}}, "ground_state": {"method": "r²SCAN+rVV10", "program": "dft", "energy_above_hull_meV_per_atom": 185, "magnetic_order": "none"}, "notes_on_the_results": {"notes": ["In 10²¹ V/m², Vzz comes out as +22.8 (asymmetry 0.10) at Pt. That isn't given as a value, since it's what is left of large parts that cancel, on which our codes have disagreed.", "By Löwdin's projections, Br1's p orbital along the axis of Vzz holds 1.56 electrons, and the two across it 1.94 each on average; Br2's p orbital along the axis of Vzz holds 1.56 electrons, and the two across it 1.94 each on average. These counts move charge from anions to cations, so they compare only between sites with like neighbours, and to about 0.03 electron. In our tests such counts followed large changes of a gradient, but not always those of about 10%.", "The remaining notes are on the crystal's structure and ground state.", "Its volume ends 6% smaller than in the measured structure from which it began. The calculation leaves out thermal and zero-point expansion."]}, "run_times": {"this_property": ["r²SCAN+rVV10 single point with electric field gradients (76 atoms, 54 k-points): 49 s on 16 vCPUs (Intel Xeon).", "r²SCAN+rVV10 single point (76 atoms, 54 k-points): 61 s on 16 vCPUs (Intel Xeon).", "Together these used 29 vCPU-minutes."]}}